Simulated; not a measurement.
{"formula": "Zr5VAu2", "space_group": "P-4m2", "property": "Bader charges", "method": {"name": "r²SCAN, with Bader's analysis of the density", "program": "our DFT code", "known_error": "In our tests on over 100 crystals, our DFT code's and VASP's mean charges of an element differed by 0.01 e in the median, and by about 0.3 e at most, in perchlorates, where our DFT code's match a calculation with all the electrons."}, "notes": ["Sites are numbered by element in the order of the structure's list, and are given only where an element's atoms differ by 0.05 e or more.", "A Bader charge is not an oxidation state: in a salt it's usually smaller, and in an alloy it also counts how the atoms share the space.", "Our own script averages the atoms' charges, and gives any maximum of the density on a bond between two like atoms of a non-metal or metalloid to those atoms.", "Electrons between the atoms, as in an electride, count as an atom's unless the density has a maximum there.", "The values leave out spin–orbit coupling.", "The remaining notes are on the crystal's structure and ground state.", "r²SCAN can give a metal moments that are too large, or that the real one lacks, and can choose the wrong order."], "values": {"mean_charges_e": {"Zr": 0.88, "V": 0.19, "Au": -2.28}, "charges_of_unlike_sites_e": {"Zr1": 1.01, "Zr2": 0.84}, "mean_basin_volumes_Å3": {"Zr": 17.2, "V": 16.7, "Au": 28.7}}, "structure": {"cell": {"a": 5.414, "c": 5.457}, "sites": [["Zr", "1a", 0, 0, 0], ["Zr", "4k", 0.2468, 0.5, 0.2609], ["V", "1d", 0, 0, 0.5], ["Au", "2g", 0, 0.5, 0.7598]], "relaxed_in": "r²SCAN", "starting_structure": "a calculated one from the Open Quantum Materials Database"}, "ground_state": {"method": "r²SCAN", "program": "our DFT code", "energy_above_hull_meV_per_atom": 31, "magnetic_order": "antiferromagnetic"}, "run_times": {"this_property": ["Our DFT code, r²SCAN single point with Bader charges (16 atoms, 300 k-points, spin-polarised): 2.4 min on 16 vCPUs (AMD EPYC)."]}}